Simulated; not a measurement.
{"formula": "Na5H29I2O24", "space_group": "P-1", "property": "orbital make-up of the electronic states", "method": {"name": "r²SCAN+rVV10, with Löwdin's projections of the states", "program": "our DFT code", "known_error": "In our tests on 61 crystals, our DFT code and VASP agreed within 0.05 eV on a centre and 1 point on a share nine times in ten, but another choice of orbitals often changes a share by 10 to 60% of itself, and typically moves a centre by 0.1 eV, or by 0.3 for an early metal's d and 0.7 for a metal's p."}, "notes": ["Our DFT code projects the states on free atoms' orbitals, made orthogonal by Löwdin's method, and our own script averages over energy, so counts and shares are approximate.", "A shell's centre is the mean energy of the middle 80% of its filled states, over all its element's atoms, and its marks are the means around their 10% and 90% points. Its count includes its share of the bonds, so a formally empty shell has one too.", "What a shell has below the lowest energy that is counted, as in the 2s bands of N, O and F, is left out, so its count can be short.", "Energies are from the valence-band top, and states are counted down to −12 eV. A shell may have gaps between its marks, so its centre is a mean and needn't be a level. Weight in a distant band can pull a mark far out, and the centre too.", "The shares of the highest filled and the lowest empty state are means over any states that are degenerate with them. Those within 0.3 eV can differ, since a flatter band nearby can outweigh that state.", "The rest of the states lies in shells that aren't named, such as most elements' outer s, or in no orbital, as between the atoms. At the lowest empty state it is so large that the named shells are a poor description. Most metals' empty p shells aren't projected on, so their neighbours' counts and shares take in part of that weight.", "These states are calculated without spin–orbit coupling, which would split I 5p.", "The remaining notes are on the crystal's structure and ground state.", "The gap in r²SCAN+rVV10 is typically 20 to 30% too narrow, by our tests."], "caution": "The crystal's structure or ground state is in some doubt; see the notes after the results.", "values": {"filled_shells": {"H 1s": {"electrons_per_atom": 0.4, "centre_eV": -6.49, "lower_mark_eV": -7.5, "upper_mark_eV": -3.7}, "I 5p": {"electrons_per_atom": 1.5, "centre_eV": -6.25, "lower_mark_eV": -8.2, "upper_mark_eV": -4.0}, "O 2p": {"electrons_per_atom": 5.0, "centre_eV": -2.95, "lower_mark_eV": -7.0, "upper_mark_eV": -0.8}}, "shares_within_0.3_eV_of_the_valence_band_top_percent": {"O 2p": 98, "the rest": 2}, "shares_within_0.3_eV_of_the_conduction_band_bottom_percent": {"O 2p": 56, "H 1s": 4, "I 5p": 2, "the rest": 39}, "shares_of_the_highest_filled_state_percent": {"O 2p": 98, "H 1s": 1, "the rest": 2}, "shares_of_the_lowest_empty_state_percent": {"O 2p": 50, "H 1s": 5, "I 5p": 1, "the rest": 44}}, "structure": {"cell": {"a": 8.915, "b": 8.98, "c": 8.599, "alpha": 122.31, "beta": 97.62, "gamma": 95.81}, "sites": [["Na", "1a", 0, 0, 0], ["Na", "2i", 0.1064, 0.6096, 0.8489], ["Na", "2i", 0.3761, 0.3617, 0.6279], ["H", "1c", 0, 0.5, 0], ["H", "2i", -0.0781, 0.6844, 0.6276], ["H", "2i", 0.0433, 0.8227, 0.2141], ["H", "2i", 0.1634, 0.1737, 0.6748], ["H", "2i", 0.0769, 0.8027, 0.646], ["H", "2i", 0.1595, 0.3569, 0.8569], ["H", "2i", 0.1792, 0.5763, 0.1767], ["H", "2i", 0.2038, 0.933, 0.2544], ["H", "2i", 0.2775, 0.3231, 0.2654], ["H", "2i", 0.2533, 0.0944, 0.9203], ["H", "2i", 0.3017, 0.5278, 0.4208], ["H", "2i", 0.3457, 0.0791, 0.0766], ["H", "2i", 0.3966, 0.7431, 0.8099], ["H", "2i", 0.4295, 0.7112, 0.9696], ["H", "2i", 0.4366, 0.7469, 0.2437], ["I", "2i", 0.4056, 0.9532, 0.616], ["O", "2i", 0.0278, 0.7447, 0.7003], ["O", "2i", 0.1445, 0.2941, 0.7169], ["O", "2i", 0.1142, 0.4708, 0.0634], ["O", "2i", 0.107, 0.8687, 0.1598], ["O", "2i", 0.2128, 0.981, 0.6527], ["O", "2i", 0.256, 0.1208, 0.0464], ["O", "2i", 0.2811, 0.4086, 0.4001], ["O", "2i", 0.3813, 0.0329, 0.437], ["O", "2i", 0.3578, 0.7199, 0.4112], ["O", "2i", 0.3667, 0.6562, 0.8423], ["O", "2i", 0.4799, 0.2178, 0.8027], ["O", "2i", 0.476, 0.914, 0.7935]], "relaxed_in": "r²SCAN+rVV10", "starting_structure": "a calculated one from the Materials Project"}, "ground_state": {"method": "r²SCAN+rVV10", "program": "our DFT code", "energy_above_hull_meV_per_atom": 26, "magnetic_order": "none"}, "notes_on_the_results": {"notes": ["The remaining notes are on the crystal's structure and ground state.", "The crystal's relaxation moved far from the starting structure."]}, "run_times": {"this_property": ["Our DFT code, r²SCAN+rVV10 single point with density of states (60 atoms, 48 k-points, 448-point k-mesh for the density of states): 2.9 min on 16 vCPUs (AMD EPYC)."]}}